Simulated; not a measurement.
{"formula": "Li6Hf2O7", "space_group": "C2/c", "property": "band gap", "method": {"name": "HSE06, without phonons or spin–orbit coupling, but for the values that name the coupling", "program": "dft", "known_error": "In our tests on crystals other than halides to which it gave 4 to 6 eV, HSE06 missed 14 measured band gaps by 0.4 eV on average, nearly always too narrow, and 28 edges of absorption by as much, either way."}, "notes": ["The change that spin–orbit coupling makes to the gap is from HSE06 made self-consistent with it."], "structure": {"cell": {"a": 10.366, "b": 5.948, "c": 10.122, "beta": 100.31}, "sites": [["Li", "8f", 0.0613, 0.1439, 0.0849], ["Li", "8f", 0.0663, 0.4006, 0.6022], ["Li", "8f", 0.2064, 0.1298, 0.8949], ["Hf", "8f", 0.1835, 0.3782, 0.3647], ["O", "4e", 0, 0.3481, 0.25], ["O", "8f", 0.1217, 0.3776, 0.9782], ["O", "8f", 0.133, 0.1323, 0.5021], ["O", "8f", 0.2486, 0.387, 0.7446]], "relaxed_in": "r²SCAN", "starting_structure": "a calculated one from the Materials Project"}, "values": {"band_gap_eV": 5.94, "gap_type": "direct", "valence_top_at": "Γ", "conduction_bottom_at": "Γ", "least_direct_gap_eV": 5.94, "band_gap_with_spin_orbit_eV": 5.92, "least_direct_gap_with_spin_orbit_eV": 5.92}, "ground_state": {"method": "r²SCAN", "program": "dft", "energy_above_hull_meV_per_atom": 0, "band_gap_eV": 4.83, "band_gap_with_spin_orbit_eV": 4.81, "magnetic_order": "none"}, "run_times": {"this_property": ["HSE06 single point with band energies (30 atoms, 24 k-points, bands at 3 k-points): 47 s on 16 vCPUs (Intel Xeon Platinum 8488C).", "HSE06 single point (30 atoms, 18 k-points): 13 s on 16 vCPUs (AMD EPYC).", "HSE06+SOC single point (30 atoms, 18 k-points): 90 s on 16 vCPUs (AMD EPYC 9R45).", "Together these used 40 vCPU-minutes."]}}